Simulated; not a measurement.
{"formula": "Tl2SrSe2", "space_group": "R-3m", "property": "refractive index and optical absorption", "method": {"name": "r²SCAN+rVV10 by independent particles, moved to HSE06's gap, without excitons, local fields, phonons or spin–orbit coupling", "program": "dft", "known_error": "In our tests on 54 crystals with direct gaps over 1.2 eV, it missed the refractive index measured below the gap by 3% on average, while Abbe numbers were about a quarter too high, and absorption near the edge was often only half the measured."}, "notes": ["Local fields would lower the index and the absorption most for light polarised perpendicular to its layers. In our tests on four layered semiconductors, that index less the one within the layers was 0.2 to 0.6 too high, so a large birefringence may be half the real one, and a small one many times too small or of the wrong sign. If p, d or f levels of Tl form a band edge, spin–orbit coupling mixes them, which can shrink the spread between polarisations.", "The onsets share the error of HSE06's gap. In our tests on 56 compounds of Tl, Pb or Bi, HSE06 without spin–orbit coupling missed the measured gap by 0.5 eV on average, and was usually too wide.", "The remaining notes are on the crystal's structure and ground state.", "The gap in r²SCAN+rVV10 is typically 20 to 30% too narrow, by our tests.", "With spin–orbit coupling a gap in r²SCAN+rVV10 is usually too narrow, so it needn't be nearer the real one than the gap without."], "caution": "Some of these results are doubtful; see the notes after them.", "values": {"refractive_index_at_long_wavelengths": 2.77, "electronic_permittivity": 7.7, "refractive_index_at_589_nm": 3.14, "refractive_index_at_589_nm_by_polarisation": {"across c": 3.09, "along c": 3.25}, "birefringence_at_long_wavelengths": 0.063, "birefringence_at_589_nm": 0.163, "abbe_number": null, "onset_of_direct_absorption_at_1_per_μm_eV": 2.28, "onset_above_band_gap_eV": 0.45, "onset_of_direct_absorption_at_10_per_μm_eV": 2.85, "direct_absorption_at_589_nm_per_μm": 0.67, "efficiency_of_an_ideal_solar_cell_0.5_μm_thick_by_direct_absorption_percent": 16.8}, "structure": {"cell": {"a": 4.404, "c": 27.998}, "sites": [["Tl", "6c", 0, 0, 0.2097], ["Sr", "3a", 0, 0, 0], ["Se", "6c", 0, 0, 0.3972]], "relaxed_in": "r²SCAN+rVV10", "starting_structure": "a calculated one from the Alexandria database"}, "ground_state": {"method": "r²SCAN+rVV10", "program": "dft", "energy_above_hull_meV_per_atom": 9, "magnetic_order": "none"}, "notes_on_the_results": {"notes": ["Every transition is moved up by 0.20 eV, which makes the least direct gap 1.84 eV, as in HSE06. That is also its band gap, to within 0.02 eV.", "The transition across r²SCAN+rVV10's least direct gap, at Γ, is allowed: its Kane energy 2|p|²/m is 1.38 eV, as a mean over polarisations (0.00 across c and 4.1 along c).", "Direct absorption that is under 1 per μm, but can still matter in a thick piece, begins at the least direct gap of 1.84 eV.", "Some polarisation reaches 1 per μm at 1.92 eV, and at 2.57 eV all of them do, a spread of 0.65 eV. By axis, it is first reached at 2.57 eV across c and 1.92 eV along c.", "Up to 9 eV, the mean ε₂, smoothed by 0.1 eV, has peaks of 28 at 4.2 eV and 3.7 at 7.6 eV.", "Light of 589 nm lies above the direct gap, so the index there is the real part of a complex one, which we haven't tested and which can change fast with the wavelength. The mean index rises by 0.3693 from 656 to 486 nm, for an Abbe number of 5.8, which doesn't count, since the crystal absorbs at or near those wavelengths.", "Sunlight (AM1.5G) offers 19.0 mA/cm² above the band gap of 1.82 eV, of which a film 500 nm thick on a mirror, with no reflection at its front, absorbs 12.1. With only the radiative loss of a perfect absorber with that gap, a film's efficiency would be 16.8%.", "Spin–orbit coupling, which is left out, narrows the least direct gap by 0.24 eV, and may move the onsets by as much. The absorption at 589 nm could then be much stronger."]}, "run_times": {"this_property": ["HSE06 single point with band energies (5 atoms, 50 k-points, bands at 3 k-points): 14 s on 16 vCPUs (Intel Xeon).", "r²SCAN+rVV10 single point with independent-particle optics (5 atoms, 100 k-points, 67 bands, k·p interpolation between the k-points): 30 s on 4 vCPUs (Intel Xeon).", "r²SCAN+rVV10 single point with independent-particle optics (5 atoms, 100 k-points, 1 k-point for the optics, 16 empty bands): 14 s on 4 vCPUs (Intel Xeon).", "Together these used 6.7 vCPU-minutes."]}}